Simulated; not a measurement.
{"formula": "NiRhRuO6", "space_group": "P-31c", "property": "Mössbauer parameters", "of": {"nucleus": "99Ru"}, "method": {"name": "r²SCAN", "program": "dft", "known_error": "In our tests its isomer shifts missed 11 measured ones by 0.06 mm/s on average, of a range of 1.9."}, "notes": ["The parameters are for atoms at rest. Velocities are for the γ ray of 89.4 keV. They are calculated without the U, on the structure and in the magnetic order that r²SCAN+U gave. The coupling is eQVzz, for the excited level's tabulated quadrupole moment Q of +231 mb (Stone, IAEA, INDC(NDS)-0833, 2021).", "The hyperfine field rests on the calculated magnetic order, leaves out its orbital and dipolar parts, which can be as large, and isn't given as a value. In our tests on two oxides, with parallel spins, it was 0.9 and 2.9 times the measured one.", "The isomer shift is against Ru metal, from the density at the nucleus by a straight line that is fitted to the measured shifts of 11 sites. Four of those are complex ions, which we calculated in salts of our own choice. We haven't compared this nucleus's calculated couplings with measured ones.", "The gradients are those of the magnetic state, whose order, uneven filling of the orbitals or slight distortion can give a site a gradient or an asymmetry that the structure's symmetry forbids.", "The gradient at Ru depends on how its open d shell is filled, which spin–orbit coupling, left out here, can change. In our tests on four salts of Fe with nearly degenerate d orbitals, the splittings were mostly 1.6 to 3 times too large.", "The remaining notes are on the crystal's structure and ground state.", "The ground state leaves out spin–orbit coupling, which is strong on Rh and Ru, and can change or remove the moments, and with them the order and any gap.", "r²SCAN+U can choose the wrong magnetic order, or give one to a crystal that really has none."], "caution": "The crystal's structure or ground state is in some doubt; see the notes after the results.", "values": {"sites": {"Ru": {"isomer_shift_mm_per_s": 0.0, "quadrupole_coupling_mm_per_s": 0.14, "Vzz_1e21_V_per_m2": 1.83, "asymmetry": 0, "Vzz_axis": "along c", "contact_hyperfine_field_T": null}}}, "structure": {"cell": {"a": 5.031, "c": 8.61}, "sites": [["Ni", "2b", 0, 0, 0], ["Rh", "2c", "1/3", "2/3", 0.25], ["Ru", "2d", "2/3", "1/3", 0.25], ["O", "12i", 0.0018, 0.3468, 0.6284]], "relaxed_in": "r²SCAN+U (U = 2.4 eV on Ni)", "starting_structure": "a calculated one from the Alexandria database"}, "ground_state": {"method": "r²SCAN+U", "program": "dft", "energy_above_hull_meV_per_atom": 97, "magnetic_order": "antiferromagnetic", "kind_of_order_is_decided_in_this_method": false}, "notes_on_the_results": {"notes": ["At Ru the calculation gives a contact hyperfine field of size 39.6 T.", "By Löwdin's projections, Ru's d orbitals hold 6.03 electrons, and dxy + dx²−y² − (dxz + dyz)/2 − dz² is −0.03, with z along the axis of Vzz. These counts move charge from anions to cations, so they compare only between sites with like neighbours, and to about 0.03 electron. A positive imbalance makes Vzz more positive, but uneven p orbitals, which aren't counted, often outweigh it.", "The remaining notes are on the crystal's structure and ground state.", "The magnetic order is undecided, since the lowest states are too close to rank with confidence.", "In its magnetic order, a distortion shifts atoms by up to 0.05 Å, which is averaged out in the structure that is given.", "The electrons with a U may settle in several states, and this is the lowest that a search found in this cell.", "The crystal has moments on Rh and Ru, which have no U, and in our tests on such compounds so narrow a gap in r²SCAN+U was typically a seventh of HSE06's."]}, "run_times": {"this_property": ["r²SCAN single point (18 atoms, 75 k-points, spin-polarised): 70 s on 4 vCPUs (Intel Xeon).", "r²SCAN single point, 2 runs (18 atoms, 320 k-points, spin-polarised): 51 to 60 s each on 16 vCPUs.", "r²SCAN single point with electric field gradients (18 atoms, 320 k-points, spin-polarised): 32 s on 16 vCPUs (AMD EPYC).", "Together these used 43 vCPU-minutes."]}}